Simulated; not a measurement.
{"formula": "Ag7Zn3Ga2", "space_group": "Fmmm", "property": "orbital make-up of the electronic states", "method": {"name": "r²SCAN, with Löwdin's projections of the states", "program": "our DFT code", "known_error": "In our tests on 61 crystals, our DFT code and VASP agreed within 0.05 eV on a centre and 1 point on a share nine times in ten, but another choice of orbitals often changes a share by 10 to 60% of itself, and typically moves a centre by 0.1 eV, or by 0.3 for an early metal's d and 0.7 for a metal's p."}, "notes": ["Our DFT code projects the states on free atoms' orbitals, made orthogonal by Löwdin's method, and our own script averages over energy, so counts and shares are approximate.", "A shell's centre is the mean energy of the middle 80% of its filled states, over all its element's atoms, and its marks are the means around their 10% and 90% points. Its count includes its share of the bonds, so a formally empty shell has one too.", "In our tests against measurement (in arXiv:1505.05245 and arXiv:2007.11150), r²SCAN put the d states of Zn and Cd 1.6 to 3.2 eV too high.", "Energies are from the Fermi level, and states are counted down to −12 eV, or −17 for Zn 3d, Ga 4s and Ga 4p. A shell may have gaps between its marks, so its centre is a mean and needn't be a level. Weight in a distant band can pull a mark far out, and the centre too.", "Densities of states are of both spins, and are converged to about 5%, except beside narrow peaks and in dips. Those at the Fermi level are averaged over about 0.1 eV, so beside a steep edge they take in its tail."], "caution": "Some of these results are doubtful; see the notes after them.", "structure": {"cell": {"a": 5.723, "b": 7.935, "c": 17.184}, "sites": [["Ag", "4a", 0, 0, 0], ["Ag", "8f", 0.25, 0.25, 0.25], ["Ag", "16j", 0.25, 0.25, 0.0844], ["Zn", "4b", 0, 0, 0.5], ["Zn", "8i", 0, 0, 0.1657], ["Ga", "8i", 0, 0, 0.3337]], "relaxed_in": "r²SCAN", "starting_structure": "a calculated one from the Alexandria database"}, "values": {"filled_shells": {"Ag 4d": {"electrons_per_atom": 9.8, "centre_eV": -5.29, "lower_mark_eV": -6.6, "upper_mark_eV": -4.0}, "Zn 3d": {"electrons_per_atom": 10.0, "centre_eV": -7.84, "lower_mark_eV": -8.0, "upper_mark_eV": -7.2}, "Ga 4s": {"electrons_per_atom": 1.5, "centre_eV": -6.56, "lower_mark_eV": -9.3, "upper_mark_eV": -1.5}, "Ga 4p": {"electrons_per_atom": 3.0, "centre_eV": -3.47, "lower_mark_eV": -7.3, "upper_mark_eV": -0.6}}, "states_at_the_fermi_level_per_eV_per_atom": 0.28, "mean_states_per_eV_per_atom_in_ranges_from_the_fermi_level": {"−1.5 to 0 eV": 0.28, "−0.3 to 0 eV": 0.29, "0 to 0.3 eV": 0.27, "0 to 1.5 eV": 0.27}, "shares_at_the_fermi_level_percent": {"Ga 4p": 29, "Ag 4d": 10, "Ga 4s": 7, "Zn 3d": 1, "the rest": 53}, "states_at_the_fermi_level_per_eV_per_atom_of_its_element": {"Ag 4d": 0.049, "Zn 3d": 0.006, "Ga 4s": 0.11, "Ga 4p": 0.49}}, "ground_state": {"method": "r²SCAN", "program": "our DFT code", "energy_above_hull_meV_per_atom": 50, "magnetic_order": "none"}, "notes_on_the_results": {"notes": ["Within 1.5 eV of the Fermi level the density of states, per eV and atom and averaged over about 0.1 eV, is highest (0.32) at −1.40 eV. Within 1.5 eV of the Fermi level it is lowest (0.24) at +0.50 eV.", "The rest of the states lies in shells that aren't named, such as most elements' outer s, or in no orbital, as between the atoms. At the Fermi level it is so large that the named shells are a poor description. Most metals' empty p shells aren't projected on, so their neighbours' counts and shares take in part of that weight.", "The remaining notes are on the crystal's structure and ground state.", "The crystal's relaxation began in space group C2/m with 12 atoms in the primitive cell, and ended within 0.03 Å of the higher symmetry of space group Fmmm."]}, "run_times": {"this_property": ["Our DFT code, r²SCAN single point with density of states (12 atoms, 256 k-points, 1,800-point k-mesh for the density of states): 52 s on 16 vCPUs (Intel Xeon)."]}}